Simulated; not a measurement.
{"formula": "VNi4Ga3", "space_group": "P4/mmm", "property": "altermagnetism and spin splitting", "method": {"name": "r²SCAN", "program": "dft", "known_error": "Its classing of a given order agreed with a second analysis for all 137 antiferromagnets in our tests, so it is as sure as the calculated order and structure."}, "notes": ["The remaining notes are on the crystal's structure and ground state.", "r²SCAN can give a metal moments that are too large, or that the real one lacks, and can choose the wrong order."], "caution": "The crystal's structure or ground state is in some doubt; see the notes after the results.", "structure": {"cell": {"a": 2.815, "c": 12.096}, "sites": [["V", "1a", 0, 0, 0], ["Ni", "2h", 0.5, 0.5, 0.1306], ["Ni", "2h", 0.5, 0.5, 0.3778], ["Ga", "1b", 0, 0, 0.5], ["Ga", "2g", 0, 0, 0.2521]], "relaxed_in": "r²SCAN", "starting_structure": "a calculated one from the Alexandria database"}, "values": {"is_altermagnet": false, "largest_spin_moment_within_a_sphere_μB": 1.23}, "ground_state": {"method": "r²SCAN", "program": "dft", "energy_above_hull_meV_per_atom": 56, "magnetic_order": "antiferromagnetic", "kind_of_order_is_decided_in_this_method": false}, "notes_on_the_results": {"notes": ["In the calculated order, spins are parallel out to 11.94 Å, and opposed in all of the V–V pairs at 12.10 Å and in all at 12.42 Å. The real crystal's pattern can be another.", "It isn't an altermagnet, since a translation takes one spin's atoms to the other's, which makes the two spins' bands the same at every k-point. None of the orders that were searched is one.", "The remaining notes are on the crystal's structure and ground state.", "The magnetic order is undecided, since the lowest states are too close to rank with confidence."]}}